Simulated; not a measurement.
{"formula": "KAg2MnCl6", "space_group": "P1", "property": "plasma frequency and Fermi velocity", "method": {"name": "r²SCAN+U+rVV10 (U = 1.7 eV on Mn)", "program": "The DFT code and BoltzTraP2 26.3.1", "known_error": "In our tests on 28 metals, its plasma frequencies missed the measured ones by 13% in the median and were mostly too high, most of all in the magnets Fe and FeSn, at 1.7 and 2.6 times the measured."}, "notes": ["BoltzTraP2 interpolated the bands from 1276 irreducible k-points. The sums over the Fermi surface are at 300 K, without spin–orbit coupling. The plasma frequency is Drude's, unscreened. All electrons are taken to have one mean free path λ, which isn't calculated. Correlations that make electrons heavier are left out.", "These figures depend on the U, and this method can leave a real Mott insulator metallic.", "These are the figures of the magnetic order that is given, and can change much with that order.", "The remaining notes are on the crystal's structure and ground state.", "r²SCAN+U+rVV10 can choose the wrong magnetic order, or give one to a crystal that really has none."], "caution": "Some of these results are doubtful; see the notes after them.", "values": {"plasma_frequency_eV": 0.68, "rms_fermi_velocity_1e5_m_per_s": 1.68, "resistivity_times_mean_free_path_1e-16_ohm_m2": 192, "lowest_plasma_frequency_eV": 0.64, "highest_plasma_frequency_eV": 0.73, "resistivity_times_mean_free_path_along_best_axis_1e-16_ohm_m2": 171, "resistivity_times_mean_free_path_along_worst_axis_1e-16_ohm_m2": 225, "spin_polarisation_of_current_percent": 96}, "structure": {"cell": {"a": 6.709, "b": 7.298, "c": 6.657, "alpha": 90.21, "beta": 118.21, "gamma": 117.71}, "sites": [["K", "1a", 0, 0, 0], ["Ag", "1a", 0.3959, 0.5905, 0.1948], ["Ag", "1a", 0.4242, 0.1383, 0.7014], ["Mn", "1a", 0.0374, 0.5678, 0.5155], ["Cl", "1a", 0.2281, 0.3648, 0.4376], ["Cl", "1a", 0.3062, 0.8373, 0.3587], ["Cl", "1a", 0.4607, 0.8203, 0.9214], ["Cl", "1a", 0.5815, 0.3685, 0.1224], ["Cl", "1a", 0.9272, 0.8533, 0.5395], ["Cl", "1a", 0.8872, 0.3533, 0.7623]], "relaxed_in": "r²SCAN+U+rVV10 (U = 1.7 eV on Mn)", "starting_structure": "a calculated one from the Alexandria database"}, "ground_state": {"method": "r²SCAN+U+rVV10", "program": "dft", "energy_above_hull_meV_per_atom": 45, "magnetic_order": "ferrimagnetic"}, "notes_on_the_results": {"notes": ["The plasma frequency is 0.73 eV at 21° from the normal to the ab plane, 0.68 at 19° from [011] and 0.64 at 26° from [110], with a root mean square of 0.68.", "The resistivity times λ is 171 × 10⁻¹⁶ Ω m² at 26° from [01−1], 186 at 22° from [011] and 225 at 25° from a, with a harmonic mean of 192.", "The mean plasma frequency is 0.68 eV for the majority spin and 0.09 eV for the minority spin, which add in squares. In these sums the two spins have 0.14 and 0.01 states per eV and atom, with root-mean-square velocities of 1.72 and 0.95 × 10⁵ m/s. With one relaxation time, the current's spin polarisation is 96%, in favour of the majority spin.", "In this method it has few carriers, whose number rests on a slight overlap of the bands, so these figures are only rough.", "The remaining notes are on the crystal's structure and ground state.", "The crystal's relaxation moved far from the starting structure.", "The crystal comes out as a metal with its U, which suits insulators: a U favours moments, and an order of charges or orbitals that would open a gap can be missed."]}, "run_times": {"this_property": ["r²SCAN+U+rVV10 single point with band energies, 7 runs (10 atoms, 384 k-points, spin-polarised): from 96 s (bands at 425 k-points) to 2.4 min (bands at 452 k-points) on 16 vCPUs (Intel Xeon), summing to 14 min.", "BoltzTraP2, band interpolation and Boltzmann transport, 3 runs (10 atoms, 5 bands): from 4 s (172 irreducible k-points) to 9 s (1,276 irreducible k-points) on 4 vCPUs (AMD EPYC), summing to 17 s.", "Together these used 3.7 vCPU-hours."]}}